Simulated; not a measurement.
{"formula": "RbCuI2Cl6", "space_group": "P-1", "property": "orbital make-up of the electronic states", "method": {"name": "r²SCAN+rVV10, with Löwdin's projections of the states", "program": "our DFT code", "known_error": "In our tests on 61 crystals, our DFT code and VASP agreed within 0.05 eV on a centre and 1 point on a share nine times in ten, but another choice of orbitals often changes a share by 10 to 60% of itself, and typically moves a centre by 0.1 eV, or by 0.3 for an early metal's d and 0.7 for a metal's p."}, "notes": ["Our DFT code projects the states on free atoms' orbitals, made orthogonal by Löwdin's method, and our own script averages over energy, so counts and shares are approximate.", "A shell's centre is the mean energy of the middle 80% of its filled states, over all its element's atoms, and its marks are the means around their 10% and 90% points. Its count includes its share of the bonds, so a formally empty shell has one too.", "Energies are from the valence-band top, and states are counted down to −12 eV, or −17 for Rb 4p, I 5p and Cl 3p. A shell may have gaps between its marks, so its centre is a mean and needn't be a level. Weight in a distant band can pull a mark far out, and the centre too.", "The shares of the highest filled and the lowest empty state are means over any states that are degenerate with them. Those within 0.3 eV can differ, since a flatter band nearby can outweigh that state.", "The rest of the states lies in shells that aren't named, such as most elements' outer s, or in no orbital, as between the atoms. Most metals' empty p shells aren't projected on, so their neighbours' counts and shares take in part of that weight.", "These states are calculated without spin–orbit coupling, which would split I 5p and Rb 4p.", "The remaining notes are on the crystal's structure and ground state.", "r²SCAN+rVV10 puts Cu's and Ag's filled d levels too high, so such a compound's gap is typically 1 to 2 eV too narrow, and can close."], "caution": "The crystal's structure or ground state is in some doubt; see the notes after the results.", "values": {"filled_shells": {"Rb 4p": {"electrons_per_atom": 6.0, "centre_eV": -9.63, "lower_mark_eV": -9.7, "upper_mark_eV": -9.6}, "Cu 3d": {"electrons_per_atom": 9.3, "centre_eV": -2.88, "lower_mark_eV": -4.5, "upper_mark_eV": -1.3}, "I 5p": {"electrons_per_atom": 4.7, "centre_eV": -1.8, "lower_mark_eV": -5.4, "upper_mark_eV": -0.2}, "Cl 3p": {"electrons_per_atom": 5.4, "centre_eV": -2.48, "lower_mark_eV": -4.8, "upper_mark_eV": -0.8}}, "shares_within_0.3_eV_of_the_valence_band_top_percent": {"I 5p": 61, "Cl 3p": 34, "Cu 3d": 4, "the rest": 1}, "shares_within_0.3_eV_of_the_conduction_band_bottom_percent": {"Cl 3p": 55, "Cu 3d": 26, "I 5p": 15, "the rest": 3}, "shares_of_the_highest_filled_state_percent": {"I 5p": 64, "Cl 3p": 32, "Cu 3d": 3, "the rest": 1}, "shares_of_the_lowest_empty_state_percent": {"Cl 3p": 51, "Cu 3d": 27, "I 5p": 17, "the rest": 4}}, "structure": {"cell": {"a": 7.499, "b": 7.054, "c": 7.447, "alpha": 119.1, "beta": 112.32, "gamma": 90.48}, "sites": [["Rb", "1a", 0, 0, 0], ["Cu", "1e", 0.5, 0.5, 0], ["I", "2i", 0.1362, 0.6996, 0.3416], ["Cl", "2i", 0.1326, 0.3125, 0.5505], ["Cl", "2i", 0.3815, 0.7787, 0.196], ["Cl", "2i", 0.3999, 0.2874, 0.0937]], "relaxed_in": "r²SCAN+rVV10", "starting_structure": "a calculated one from the Alexandria database"}, "ground_state": {"method": "r²SCAN+rVV10", "program": "our DFT code", "energy_above_hull_meV_per_atom": 102, "magnetic_order": "none"}, "notes_on_the_results": {"notes": ["The highest energy at which Rb 4p holds most of the states is −9.57 eV, and the next band begins 3.85 eV above that.", "The remaining notes are on the crystal's structure and ground state.", "The crystal's relaxation moved far from the starting structure.", "Started from a learned potential's guess instead, DFT relaxes the crystal into another form, with space group P-1 and 30.82 Å³ per atom, which is 4 meV per atom lower."]}, "run_times": {"this_property": ["Our DFT code, r²SCAN+rVV10 single point with density of states (10 atoms, 5×5×5 k-mesh, 810-point k-mesh for the density of states): 52 s on 16 vCPUs (AMD EPYC)."]}}